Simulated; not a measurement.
{"defect": "a vacancy of O", "passivant": "F", "place": "4.7 Å into the amorphous Si₄O₅N₂ from interface 1, Si(001) under Si₄O₅N₂", "stack": "Si₄O₅N₂ on Si(001)", "series": ["the passivants of one O vacancy (at O212, a vacancy of O) in a stack of Si₄O₅N₂ on Si(001), by the passivant", "F at the O vacancy of amorphous Si₄O₅N₂ in a stack of Si₄O₅N₂ on Si(001), by its depth at interface 1, Si(001) under Si₄O₅N₂"], "model": "The clean cell has 236 atoms and is 11.5 × 11.5 Å in the plane. It repeats 18 Å of Si and 11 Å of amorphous Si₄O₅N₂, with no vacuum. In the plane the Si has r²SCAN's lattice constant (a = 5.444 Å). The film is one small, fully bonded network of about 2.4 g/cm³, which stands in for the glass. The channel's atoms with one, two and three bonds to O or N number 4, 4 and 1 at interface 1, and 4, 5 and 3 at interface 2. The cell is one of 48 networks that were annealed by switching bonds under a model of springs, with six H atoms on chosen sorts of site. The learned potential PET-MAD relaxed the lowest, and r²SCAN chose among eight for a low energy, a clean gap, a small field in the channel and a usual density. The cell was aged until 47 anneals and pushes with PET-MAD proposed nothing that r²SCAN put 0.01 eV lower. r²SCAN then relaxed its atoms and its period. A real interface has many local structures, and this is only one.", "method": "Plane-wave PAW DFT in our DFT code, with waves that fade out about a cutoff of 510 eV and end at 561, the one k-point (¼, ¼, ¼) and 0.01 eV of Gaussian smearing. The meta-GGA r²SCAN and the screened hybrid HSE06 each relaxed all the atoms, at a fixed lattice. The learned potential PET-MAD, which knows no charge, relaxed 48 starts of the bare defect and 46 with the passivant, and proposed their forms. Rough neutral single points, and then the relaxed states' orbitals, suggested which charges could be stable with the Fermi level between about -1.6 and 2.7 eV on HSE06's scale below. No charge past ±4 was tried, nor past ±2 in a cell that differs from the clean one only by an O atom or an added H. r²SCAN relaxed the likeliest forms, and any that were built by rule, with the charge +2, +1 or 0 when bare and +1, 0 or −1 with the passivant. In each charge that the bare defect or the passivated one held, it also relaxed any new form among the lowest two that another learned potential found from those forms and 32 or more distortions. For the bare and the passivated defect that search had two rounds, whose starts and forms are counted together, repeats included. The second had more and other distortions, and handed up to twice as many forms to r²SCAN. HSE06 relaxed the lowest of them, and further starts. Each charge's lowest state was then solved again with a free spin and a search for lower electronic states. A charge counts only if it stays at the defect, and its periodic images are removed by this study's own solution of Komsa and Pasquarello's model for layered dielectrics. The single points are only of the charges that HSE06 holds. So small a cell can't show a shallow level. A layer's band edges are calculated apart, in the same functional on a k-mesh, and lined up by the potential at its inner atoms. They are the bulk material's, and lack a thin layer's confinement, though a monolayer's are those of the lone sheet. A crystal's have r²SCAN's shift from spin–orbit coupling, which nothing else has, and a glass's lie in the tails of its bands. No energy has vibrations or temperature.", "known_errors": "Against 10 measured activation energies of H₂'s reaction with dangling bonds and of the H's loss, with zero-point terms, HSE06 was 0.35 eV off on average (16% of their size). That missed our marks, but beat predicting no change between like cases. The others' mean misses were: HISS 0.36 eV (17%), r²SCAN 0.39 eV (18%). At the Si and Ge of a channel, its barriers counted from H₂ in the gas were on average 0.33 eV too low (21%), and its energies to free an H atom 0.48 eV too high (18%). Some of the measured barriers count from H₂ dissolved in the oxide, which could move that first error by 0.1 eV (6%) either way. Those are all in Si, SiGe, SiC or SiO₂, and no other material's, passivant's or step's energy was checked. r²SCAN's anharmonic X–H stretches were on average 2.6% from 12 measured ones, some of them on free surfaces. That failed our check, as it did no better between like cases than predicting no change. Against 10 measured levels of dangling bonds at Si and SiC under SiO₂, HSE06 was 0.58 eV off on average (28% of the gap). That failed our check, as it did no better between like cases than predicting no change. On Si its +1/0 levels were on average 0.31 eV too low (28%), and its 0/−1 levels 0.13 eV too high (12%). On SiC those of a C adatom over a second-layer C, which may not be the measured centre, were 2.01 eV too high (62%). Against 46 measured levels of main-group defects in bulk crystals, placed in the middle of such stacks' channels, HSE06 gave a value for 43, and was 0.13 eV off on average (7% of the gap). That missed our marks, but beat predicting no change between like cases. Against 24 measured levels of transition metals placed likewise, HSE06 was 0.18 eV off on average (13% of the gap). That passed our check. Against 9 measured levels in insulators, which are less surely assigned, HSE06 gave a value for 7, and was 0.54 eV off on average (8% of the insulator's calculated gap), mostly too low. That missed our marks, but beat predicting no change between like cases. Against 36 measured valence offsets at insulators, HSE06 was 0.73 eV off on average (36% of their size), mostly too low. That missed our marks, but beat predicting no change between like cases. HSE06's isotropic hyperfine couplings were a median of 22% from 9 measured ones. That missed our marks, but beat predicting no change between like cases. A 4×4 k-mesh moved r²SCAN's formation energies of seven defects by up to 0.03 eV (about 1%) in a stack on Si that is 12 Å wide, and a Si vacancy's by 0.18 eV (about 5%) in one of 11 Å. The search for forms had one round unless the method says two, and it can miss a lower one, above all in a glass. After one round, a harder search put some charge over 0.1 eV lower in r²SCAN in 18 of 70 random defects, by 0.55 eV on average (19% of those formation energies) and up to 1.3. After two, a third round did so in 8 of 50 others, by 0.47 eV on average (23% of those formation energies) and up to 1.0. A state with fewer than two unpaired electrons had our DFT code's light search for lower electronic states, and its standard one lowered none of 180 such states. In 139 defects, VASP's r²SCAN levels on the same structures differed by 0.02 eV on average (0.8% of the first layer's HSE06 gap). In 73 cases drawn at random, a wider search from another seed found a passivated form over 0.1 eV lower in r²SCAN for 21, by up to 3.44 eV (74% of its binding energy). In 69 cases, VASP's r²SCAN binding energy on the same structures differed by 0.03 eV on average (0.5%).", "notes": ["The lone interstitial: In HSE06's charge −1 it brings the new bond Si171–F237.", "At a level outside the gap of Si, one of the two charges would in time give its carrier to those bands. It stays at the defect here, since this thin cell's gap is wider or its own atoms hold it.", "Bare: In HSE06's charge +2 and +1 a neighbouring H has moved into the vacant site and left its own, which makes another defect. So a level between such a charge and another joins two different defects.", "Bare: In HSE06's charge +2 and +1 the defect's rebonding has left Si147 short of a bond, about 5 Å away and 4.1 Å into the amorphous Si₄O₅N₂ from interface 1, Si(001) under Si₄O₅N₂. In charge +1 an unpaired electron is centred there. A carrier on such an atom counts as staying at the defect, but the place given and the model of the images don't follow it there. ", "Bare: In HSE06's charge +2 and +1 one of the stack's own H atoms has left its bond (Si147–H148), which makes another defect. Its energy and levels include that reaction.", "Bare: The defect may have further levels in its own layer's wider gap, since a charge whose orbital lies in the bands of Si can't be kept on it here.", "With the passivant: The defect may have further levels in its own layer's wider gap, since a charge whose orbital lies in the bands of Si can't be kept on it here.", "With the passivant: In charge 0 it lies 4.1 Å into the amorphous Si₄O₅N₂ from interface 2, Si(001) under Si₄O₅N₂.", "With the passivant: In charge −1 it lies 4.1 Å into the amorphous Si₄O₅N₂ from interface 2, Si(001) under Si₄O₅N₂."], "conventions": "Edges, levels and orbitals count from each functional's own valence edge of Si, where that layer comes nearest to the bare defect, though a lone interstitial inside that layer counts from the edge at its own place. A built-in field makes that edge vary with depth, which moves any energy that changes the charge. A binding energy is what it takes to remove the passivant, and a reaction energy is negative where passivation gives energy off. An energy at an edge or at mid-gap has the Fermi level there in Si, and each defect in its lowest held charge. Atoms keep their numbers in the clean stack, added ones follow those, and z runs across the layers. Each near atom is at its periodic image nearest the defect, so a bond may cross the cell's edge. An IAO charge is an atom's charge in our DFT code's intrinsic atomic orbitals.", "band_edges_eV": {"HSE06": {"Si": {"valence": 0.0, "conduction": 1.13}, "amorphous Si₄O₅N₂": {"valence": -2.35, "conduction": 3.66}}, "HISS": {"Si": {"valence": 0.0, "conduction": 1.41}, "amorphous Si₄O₅N₂": {"valence": -2.68, "conduction": 4.19}}, "TASK": {"Si": {"valence": 0.0, "conduction": 1.0}, "amorphous Si₄O₅N₂": {"valence": -2.24, "conduction": 4.38}}, "r²SCAN": {"Si": {"valence": 0.0, "conduction": 0.76}, "amorphous Si₄O₅N₂": {"valence": -1.95, "conduction": 3.09}}, "G₀W₀ from HSE06, in the bulk crystal, on HSE06's scale, with no like correction to the defect's levels": {"known_error": "G₀W₀'s edges aren't shown to be better than the hybrids'. It has no vertex terms or vibrations, its gap of Si is 1.41 eV, or 26% over the 1.12 measured at room temperature, and a start from r²SCAN made seven crystals' gaps 6 to 15% narrower.", "Si": {"valence": -0.55, "conduction": 0.86}}}, "binding_energy_eV": {"against a free F atom": {"with both in charge +1": {"HSE06": 5.91, "HISS": 6.18, "r²SCAN": 6.09}, "with both in charge 0": {"HSE06": 5.71, "HISS": 6.07, "r²SCAN": 5.95}, "at the valence edge": {"HSE06": 5.91, "HISS": 6.18, "r²SCAN": 6.09}, "at mid-gap": {"HSE06": 5.77, "HISS": 6.18, "r²SCAN": 5.95}, "at the conduction edge": {"HSE06": 5.71, "HISS": 6.07, "r²SCAN": 5.95}}, "against interstitial F, as found at one place 4.7 Å into the amorphous Si₄O₅N₂": {"at the valence edge, where HSE06 gives that the charge −1": {"HSE06": 2.99, "r²SCAN": 2.58}, "at mid-gap, where HSE06 gives that the charge −1": {"HSE06": 2.28, "r²SCAN": 2.06}, "at the conduction edge, where HSE06 gives that the charge −1": {"HSE06": 1.66, "r²SCAN": 1.68}}}, "reaction_energy_at_mid-gap_eV": {"exchanging atoms with F₂ molecules": {"HSE06": -5.0, "HISS": -5.53, "r²SCAN": -5.1}, "from HF, giving off 1/2 H₂": {"HSE06": -2.09, "HISS": -2.49, "r²SCAN": -2.28}}, "effect on the gap of Si": {"bare, it has a deep level in the gap; with the passivant, it has a deep level in the gap": ["HSE06", "HISS", "TASK", "r²SCAN"]}, "lowest_held_charges_as_the_Fermi_level_rises_through_that_gap": {"bare": {"HSE06": ["+1", "0"], "HISS": ["+1", "0"], "TASK": ["+1", "0"], "r²SCAN": ["+1", "0"]}, "passivated": {"HSE06": ["+1", "0"], "HISS": ["+1", "0"], "TASK": ["+1", "0"], "r²SCAN": ["+1", "0"]}}, "charge_transition_levels_eV": {"bare": {"+2/+1": {"HSE06": -0.35, "HISS": -0.2, "TASK": -0.78}, "+1/0": {"HSE06": 0.42, "HISS": 0.73, "TASK": 0.1, "r²SCAN": 0.1}}, "passivated": {"+1/0": {"HSE06": 0.63, "HISS": 0.83, "TASK": 0.23, "r²SCAN": 0.24}, "0/−1": {"r²SCAN": 1.27}}}, "agreement_of_the_functionals": {"spread_of_the_binding_energy_at_mid-gap": "0.41 eV, or 7% of HSE06's binding energy", "all_give_the_reaction_with_the_elements_one_sign": true}, "bare_at_mid-gap_in_HSE06": [{"charge": "0", "net_spin_moment_mu_B": 0, "atoms": [{"atom": "Si171", "bonds_angstrom": {"O185": 1.624, "O203": 1.672, "N129": 1.749}, "bond_angles_degrees": [100.1, 100.3, 109.4], "iao_charge": 1.27, "iao_charge_in_the_clean_stack": 1.75}, {"atom": "Si155", "bonds_angstrom": {"O200": 1.622, "O209": 1.656, "N138": 1.729}, "bond_angles_degrees": [102.1, 104.3, 112.3], "iao_charge": 1.36, "iao_charge_in_the_clean_stack": 1.78}], "distances_across_the_defect_angstrom": {"Si171–Si155": 2.83}, "largest_move_of_a_host_atom_angstrom": {"within 5 Å": 0.22, "beyond": 0.13}, "included_correction_for_periodic_images_eV": 0.0}], "passivated_in_HSE06": [{"charge": "+1", "net_spin_moment_mu_B": 0, "atoms": [{"atom": "F237", "bonds_angstrom": {"Si171": 1.591}, "iao_charge": -0.55}, {"atom": "Si171", "bonds_angstrom": {"F237": 1.591, "O185": 1.598, "O203": 1.6, "N129": 1.699}, "bond_angles_degrees": [104.4, 108.9, 109.4, 110.4, 110.7, 112.7], "iao_charge": 1.8, "iao_charge_in_the_clean_stack": 1.75}, {"atom": "Si155", "bonds_angstrom": {"O200": 1.552, "O209": 1.559, "N138": 1.637}, "bond_angles_degrees": [115.7, 119.1, 125.2], "iao_charge": 1.82, "iao_charge_in_the_clean_stack": 1.78}], "distances_across_the_defect_angstrom": {"Si171–Si155": 4.3}, "new_bonds_angstrom": {"Si171–F237": 1.59}, "largest_move_of_a_host_atom_angstrom": {"within 5 Å": 0.78, "beyond": 0.27}, "included_correction_for_periodic_images_eV": 0.15, "near_atoms_angstrom": {"Si155": [0.38, 0.12, 0.1], "O200": [-0.71, 1.23, 0.06], "N138": [0.1, -1.46, 0.39], "O209": [1.84, 0.6, -0.14], "F237": [-0.68, -1.13, -2.27], "Si164": [-1.46, -2.22, 0.59], "Si152": [-1.94, 2.32, 0.25], "O195": [2.17, -1.58, 1.87], "H148": [2.04, 1.11, -2.54], "O204": [-1.48, -3.24, -0.66], "O216": [2.29, 2.63, 1.42], "Si171": [-1.08, -0.98, -3.8], "O185": [-1.79, 0.45, -3.88], "O219": [-0.95, -0.15, 4.42], "O225": [-0.05, 3.43, 3.41], "O230": [1.94, -0.19, 4.43], "N129": [0.31, -1.08, -4.77], "O203": [-2.14, -2.1, -4.22], "Si4": [0.49, -0.15, 5.25]}}, {"charge": "0", "net_spin_moment_mu_B": 1, "atoms": [{"atom": "F237", "bonds_angstrom": {"Si155": 1.581}, "iao_charge": -0.54}, {"atom": "Si171", "bonds_angstrom": {"O203": 1.622, "O185": 1.623, "N129": 1.738}, "bond_angles_degrees": [106.4, 106.9, 108.4], "iao_charge": 1.3, "iao_charge_in_the_clean_stack": 1.75}, {"atom": "Si155", "bonds_angstrom": {"F237": 1.581, "O209": 1.609, "O200": 1.613, "N138": 1.71}, "bond_angles_degrees": [104.6, 108.2, 108.7, 110.0, 110.9, 114.5], "iao_charge": 1.82, "iao_charge_in_the_clean_stack": 1.78}], "distances_across_the_defect_angstrom": {"Si171–Si155": 4.67}, "new_bonds_angstrom": {"Si155–F237": 1.58}, "largest_move_of_a_host_atom_angstrom": {"within 5 Å": 1.24, "beyond": 0.22}, "hirshfeld_spins": {"Si171": 0.67}, "hyperfine_couplings_MHz": [{"atom": "Si171", "isotope": "Si-29", "isotropic": -1111.4, "principal_values": [-1234.3, -1050.4, -1049.6]}, {"atom": "O203", "isotope": "O-17", "isotropic": -88.1, "principal_values": [-102.8, -81.4, -80.1]}, {"atom": "O185", "isotope": "O-17", "isotropic": -74.4, "principal_values": [-89.9, -67.1, -66.1]}, {"atom": "N129", "isotope": "N-14", "isotropic": 33.9, "principal_values": [29.5, 29.8, 42.4]}], "included_correction_for_periodic_images_eV": 0.0}, {"charge": "−1", "net_spin_moment_mu_B": 0, "atoms": [{"atom": "F237", "bonds_angstrom": {"Si155": 1.587}, "iao_charge": -0.55}, {"atom": "Si171", "bonds_angstrom": {"O185": 1.709, "O203": 1.713, "N129": 1.902}, "bond_angles_degrees": [93.5, 95.6, 96.9], "iao_charge": 0.76, "iao_charge_in_the_clean_stack": 1.75}, {"atom": "Si155", "bonds_angstrom": {"F237": 1.587, "O200": 1.609, "O209": 1.61, "N138": 1.705}, "bond_angles_degrees": [103.9, 108.7, 108.9, 109.0, 109.9, 116.3], "iao_charge": 1.83, "iao_charge_in_the_clean_stack": 1.78}], "distances_across_the_defect_angstrom": {"Si171–Si155": 4.39}, "new_bonds_angstrom": {"Si155–F237": 1.59}, "largest_move_of_a_host_atom_angstrom": {"within 5 Å": 1.23, "beyond": 0.25}, "localised_orbitals": [{"eV": 0.99, "spin": "both", "filling": 1.0, "share_on_the_near_atoms": 0.89, "largest_shares": {"Si171": 0.62, "N129": 0.09}}], "included_correction_for_periodic_images_eV": 0.07}], "higher_forms_with_the_passivant": {"charge +1": {"HSE06": [{"eV_higher": 0.06, "net_spin_moment_mu_B": 0, "new_bonds_angstrom": {"Si155–F237": 1.59, "Si171–O187": 1.86}}], "r²SCAN": [{"eV_higher": 0.11, "net_spin_moment_mu_B": 0, "new_bonds_angstrom": {"Si155–F237": 1.59, "Si171–O187": 1.87}}, {"eV_higher": 0.22, "net_spin_moment_mu_B": 0, "new_bonds_angstrom": {"Si155–F237": 1.58, "Si171–O187": 1.85}}]}, "charge 0": {"r²SCAN": [{"eV_higher": 0.04, "net_spin_moment_mu_B": 1, "new_bonds_angstrom": {"Si155–F237": 1.59}}, {"eV_higher": 0.15, "net_spin_moment_mu_B": 1, "new_bonds_angstrom": {"Si171–F237": 1.57}}, {"eV_higher": 1.16, "net_spin_moment_mu_B": 1, "new_bonds_angstrom": {"Si155–F237": 1.58}}]}, "charge −1": {"r²SCAN": [{"eV_higher": 0.31, "net_spin_moment_mu_B": 0, "new_bonds_angstrom": {"Si118–Si171": 2.39, "Si155–F237": 1.59}, "broken_bonds_angstrom": {"Si118–N129": 3.19}}, {"eV_higher": 0.56, "net_spin_moment_mu_B": 0, "new_bonds_angstrom": {"Si171–F237": 1.56}}]}}, "run_times": ["r²SCAN relaxation in our DFT code, 34 runs (235 to 237 atoms): 57 to 573 s each on 16 vCPUs (AMD EPYC, AMD EPYC 9755, AMD EPYC 9R45, Intel Xeon, Intel Xeon 6975P-C).", "search of the defect's forms with the learned potential PET-MAD, 6 runs (235 to 237 atoms): 160 to 495 s each on 16 vCPUs (AMD EPYC, Intel Xeon).", "r²SCAN single point with a search for lower states in our DFT code, 5 runs (235 to 237 atoms): 93 to 412 s each on 16 vCPUs (AMD EPYC, Intel Xeon).", "r²SCAN rough single points on the proposed forms in our DFT code, 13 runs (235 to 237 atoms): 23 to 210 s each on 16 vCPUs (AMD EPYC, AMD EPYC 9755, AMD EPYC 9R45, Intel Xeon, Intel Xeon 6975P-C, Intel Xeon Platinum 8259CL).", "relaxations with a learned potential, and not DFT, 14 runs (235 to 237 atoms): 3 to 15 s each on one shared H100.", "r²SCAN relaxation in our DFT code, 21 runs (235 to 236 atoms): 10 to 24 s each on one H100.", "r²SCAN single point with a search for lower states in our DFT code, 4 runs (235 to 236 atoms): 10 to 19 s each on one H100.", "HSE06 relaxation in our DFT code, 4 runs (235 to 237 atoms): 245 to 731 s each on 16 vCPUs (AMD EPYC, AMD EPYC 9755, Intel Xeon).", "HSE06 single point with a search for lower states in our DFT code (236 atoms): 29 s on one H200.", "HSE06 relaxation in our DFT code, 5 runs (235 to 236 atoms): 15 to 29 s each on one H100.", "HSE06 single point with a search for lower states in our DFT code, 3 runs (235 to 237 atoms): 669 to 1,132 s each on 32 vCPUs (AMD EPYC, AMD EPYC 9755, Intel Xeon).", "HSE06 single point with a search for lower states in our DFT code, 4 runs (235 to 236 atoms): 31 to 42 s each on one H100.", "HISS single point with a search for lower states in our DFT code, 2 runs (235 atoms): 907 to 1,136 s each on 32 vCPUs (AMD EPYC 9755).", "HISS single point with a search for lower states in our DFT code (236 atoms): 48 s on one H200.", "HISS single point with a search for lower states in our DFT code, 4 runs (235 to 236 atoms): 45 to 58 s each on one H100.", "TASK single point with a search for lower states in our DFT code, 6 runs (235 to 236 atoms): 11 to 18 s each on one H100.", "TASK single point with a search for lower states in our DFT code (236 atoms): 90 s on 16 vCPUs (AMD EPYC)."]}